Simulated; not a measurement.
{"formula": "Mg4Pd15Cu", "space_group": "P4/mmm", "property": "orbital make-up of the electronic states", "method": {"name": "r²SCAN, with Löwdin's projections of the states", "program": "our DFT code", "known_error": "In our tests on 61 crystals, our DFT code and VASP agreed within 0.05 eV on a centre and 1 point on a share nine times in ten, but another choice of orbitals often changes a share by 10 to 60% of itself, and typically moves a centre by 0.1 eV, or by 0.3 for an early metal's d and 0.7 for a metal's p."}, "notes": ["Our DFT code projects the states on free atoms' orbitals, made orthogonal by Löwdin's method, and our own script averages over energy, so counts and shares are approximate.", "A shell's centre is the mean energy of the middle 80% of its filled states, over all its element's atoms, and its marks are the means around their 10% and 90% points. Its count includes its share of the bonds, so a formally empty shell has one too.", "Energies are from the Fermi level, and states are counted down to −12 eV. A shell may have gaps between its marks, so its centre is a mean and needn't be a level. Weight in a distant band can pull a mark far out, and the centre too.", "Densities of states are of both spins, and are converged to about 5%, except beside narrow peaks and in dips. Those at the Fermi level are averaged over about 0.1 eV, so beside a steep edge they take in its tail.", "The rest of the states lies in shells that aren't named, such as most elements' outer s, or in no orbital, as between the atoms. Most metals' empty p shells aren't projected on, so their neighbours' counts and shares take in part of that weight."], "values": {"filled_shells": {"Pd 4d": {"electrons_per_atom": 9.4, "centre_eV": -2.59, "lower_mark_eV": -4.4, "upper_mark_eV": -0.8}, "Cu 3d": {"electrons_per_atom": 9.8, "centre_eV": -2.17, "lower_mark_eV": -3.8, "upper_mark_eV": -0.9}}, "states_at_the_fermi_level_per_eV_per_atom": 0.97, "mean_states_per_eV_per_atom_in_ranges_from_the_fermi_level": {"−1.5 to 0 eV": 1.43, "−0.3 to 0 eV": 1.04, "0 to 0.3 eV": 0.7, "0 to 1.5 eV": 0.33}, "shares_at_the_fermi_level_percent": {"Pd 4d": 84, "Cu 3d": 1, "the rest": 15}, "states_at_the_fermi_level_per_eV_per_atom_of_its_element": {"Pd 4d": 1.09, "Cu 3d": 0.2}}, "structure": {"cell": {"a": 3.912, "c": 19.58}, "sites": [["Mg", "2g", 0, 0, 0.1965], ["Mg", "2g", 0, 0, 0.3987], ["Pd", "1c", 0.5, 0.5, 0], ["Pd", "2e", 0, 0.5, 0.5], ["Pd", "2h", 0.5, 0.5, 0.1966], ["Pd", "2h", 0.5, 0.5, 0.3986], ["Pd", "4i", 0, 0.5, 0.0956], ["Pd", "4i", 0, 0.5, 0.2975], ["Cu", "1a", 0, 0, 0]], "relaxed_in": "r²SCAN", "starting_structure": "a calculated one from the Alexandria database"}, "ground_state": {"method": "r²SCAN", "program": "our DFT code", "energy_above_hull_meV_per_atom": 14, "magnetic_order": "none"}, "notes_on_the_results": {"notes": ["Within 1.5 eV of the Fermi level the density of states, per eV and atom and averaged over about 0.1 eV, is highest (2.50) at the lower end of that range. Within 1.5 eV of the Fermi level it is lowest (0.16) at the upper end of that range."]}, "run_times": {"this_property": ["Our DFT code, r²SCAN single point with density of states (20 atoms, 243 k-points, 1,156-point k-mesh for the density of states): 63 s on 16 vCPUs (Intel Xeon)."]}}